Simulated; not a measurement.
{"formula": "K2ThRe2N6", "space_group": "C2/m", "property": "relaxed structure and formation energy", "method": {"name": "r²SCAN", "program": "our DFT code", "known_error": "On compounds other than oxides and halides in our tests, it missed measured formation enthalpies by 0.06 eV per atom and volumes by 1.6% on average. Its competing phases and elements may have used any of our builds. Put on one zero, their energies agreed within 0.13 meV per atom in nine of ten, but about one magnetic run in fifty ended in another state."}, "notes": ["The values with spin–orbit coupling rest on a further run, with no atom moved. All the others leave it out. In our tests on ThN and ThTe, the coupling raised the formation energy by 0.01 eV per atom in our DFT code, but by 0.06 and 0.03 in VASP.", "The hull is built from a list of measured and predicted phases of these elements, in the same method. Most of those were relaxed by a learned potential and then loosely by DFT, which in a few left the potential's cell as it was.", "In our tests the cohesive energies of 22 transition metals missed by 0.4 eV per atom on average, and a compound carries its elements' errors in proportion.", "In our tests the cohesive energies of Th to Cm missed by up to 1 eV per atom.", "A label such as N1 counts that element's sites, in the structure's order.", "The formation energy is relative to bcc K, fcc Th, hcp Re and N₂ molecules.", "Our list of phases has no other structure of this formula, so none was compared.", "Thorium has no stable isotope, so this crystal is radioactive.", "The gap in r²SCAN is typically 20 to 30% too narrow, by our tests."], "structure": {"cell": {"a": 10.8, "b": 6.239, "c": 7.373, "beta": 122.57}, "sites": [["K", "4i", 0.2064, 0, 0.6778], ["Th", "2a", 0, 0, 0], ["Re", "4i", 0.4564, 0, 0.2917], ["N", "4i", 0.2631, 0, 0.1524], ["N", "8j", 0.0336, 0.2615, 0.2626]], "relaxed_in": "r²SCAN", "before_relaxation": {"source": "a calculated one from the Alexandria database", "space_group": "C2/m", "cell": {"a": 10.93, "b": 6.291, "c": 7.477, "beta": 122.21}, "sites": [["K", "4i", 0.21, 0, 0.6781], ["Th", "2a", 0, 0, 0], ["Re", "4i", 0.453, 0, 0.292], ["N", "4i", 0.2608, 0, 0.1627], ["N", "8j", 0.0264, 0.2609, 0.2548]]}}, "values": {"formation_energy_eV_per_atom": -0.69, "energy_above_hull_meV_per_atom": 44, "cohesive_energy_eV_per_atom": 5.37, "band_gap_eV": 1.53, "gap_is_direct": false, "least_direct_gap_eV": 1.81, "density_g_per_cm3": 6.08, "volume_Å3_per_atom": 19.03, "magnetic_order": "none", "formation_energy_with_spin_orbit_eV_per_atom": -0.677, "band_gap_with_spin_orbit_eV": 1.5, "least_direct_gap_with_spin_orbit_eV": 1.74, "dimensions_of_bonding": 3, "is_polar": false, "nearest_neighbours_Å": {"Re–N": 1.76, "Th–N": 2.41, "K–N": 2.99}, "neighbours": {"K": "9 N at 2.99 to 3.31 Å", "Th": "6 N (4 at 2.41 and 2 at 2.43 Å) [ThN₆ octahedron, angles 85 to 95°]", "Re": "3 N (1 at 1.76 and 2 at 1.77 Å) and 1 Re at 2.69 Å [ReN₃, with angles of 114 and 115°]", "N1": "1 Re at 1.76 Å, 1 Th at 2.43 Å and 3 K (1 at 3.21 and 2 at 3.31 Å)", "N2": "1 Re at 1.77 Å, 1 Th at 2.41 Å and 3 K (1 at 2.99, 1 at 3.06 and 1 at 3.29 Å)"}, "shortest_distances_of_other_pairs_Å": {"K–Re": 3.53, "K–K": 3.76, "Th–Re": 3.96}, "lowest_mixture_of_other_formulas": [{"formula": "K2ReN3", "space_group": "Cmce", "share_of_atoms": 0.545, "formation_energy_eV_per_atom": -0.489, "structure_is_by_analogy": true}, {"formula": "ThReN3", "space_group": "Ima2", "share_of_atoms": 0.455, "formation_energy_eV_per_atom": -1.027, "structure_is_from": "Alexandria"}], "energy_above_that_mixture_meV_per_atom": 44}, "notes_on_the_results": {"notes": ["DFT reaches this structure both by itself and after a learned potential has taken the relaxation's first steps. No distortion of lower symmetry was looked for, except any that an order of spins or orbitals brings, so the crystal may be unstable against one.", "Through its 6 N, Th shares corners with 6 Re. Through its 3 N, Re shares corners with 3 Th. That count leaves out K.", "No moments survive from a start with parallel spins.", "The band gap is indirect, from a point near k = (0.12, 0, 0.23) to the zone-boundary point k = (0.5, 0.5, 0). The least direct gap lies at the zone-boundary point k = (0.5, 0.5, 0). Here k is in the reciprocal axes of the conventional cell."]}, "run_times": {"relaxation_and_ground_state": ["The learned potential PET-MAD, first guess at the structure, which DFT may not use (11 atoms): 12 s on 4 vCPUs (Intel Xeon).", "Our DFT code, r²SCAN single point, 4 runs (11 atoms): from 12 s (36 k-points) to 26 s (180 k-points) on 4 vCPUs (Intel Xeon), summing to 74 s.", "Our DFT code, r²SCAN relaxation, 2 runs (11 atoms): 15 s (36 k-points, 7 steps) and 17 s (45 k-points, 8 steps) on 4 vCPUs (Intel Xeon).", "Our DFT code, r²SCAN single point with band energies, 2 runs (11 atoms, 45 k-points): 14 s (bands at 24 k-points) and 18 s (bands at 87 k-points) on 4 vCPUs (Intel Xeon).", "Our DFT code, r²SCAN+SOC single point with band energies (11 atoms, 36 k-points, bands at 11 k-points): 9 s on 16 vCPUs (Intel Xeon).", "Together these used 12 vCPU-minutes."]}}